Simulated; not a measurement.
{"formula": "Rh3PdGe2", "space_group": "Pmc2_1", "property": "electric field gradients and quadrupole couplings", "method": {"name": "r²SCAN", "program": "our DFT code", "known_error": "In our tests on 74 crystals, 83 quadrupole couplings of various elements lay typically 10% from the measured ones, and within 25% four times in five, though small ones can be far off."}, "notes": ["The gradients are for atoms at rest. Vzz is the tensor's principal value of largest size. A coupling is the size of eQVzz/h, for the isotope's tabulated quadrupole moment Q (Stone, IAEA, INDC(NDS)-0833, 2021). A site's number counts its element's sites in the structure's order.", "The gradient at Pd is what is left of large parts that cancel. In our repeats of gradients over 0.3 × 10²¹ V/m² that passed our other checks, our DFT code's and VASP's sizes differed by over a quarter at 3 of 36 sites of Pd and 12 of 55 of Pt."], "caution": "Some of these results are doubtful; see the notes after them.", "structure": {"cell": {"a": 4.025, "b": 7.504, "c": 5.645}, "sites": [["Rh", "2a", 0, 0.0519, 0], ["Rh", "2a", 0, 0.322, 0.3681], ["Rh", "2b", 0.5, 0.1807, 0.6889], ["Pd", "2b", 0.5, 0.4468, 0.0609], ["Ge", "2a", 0, 0.3514, 0.8007], ["Ge", "2b", 0.5, 0.1389, 0.2596]], "relaxed_in": "r²SCAN", "starting_structure": "a calculated one from the Alexandria database"}, "values": {"sites": {"Rh1": {"Vzz_1e21_V_per_m2": 1.87, "asymmetry": 0.65}, "Rh2": {"Vzz_1e21_V_per_m2": -2.59, "asymmetry": 0.93}, "Rh3": {"Vzz_1e21_V_per_m2": 1.34, "asymmetry": 0.79}, "Pd": {"Vzz_1e21_V_per_m2": -2.08, "asymmetry": 0.67, "isotope": "105Pd", "quadrupole_coupling_size_MHz": 33.3, "highest_NQR_line_MHz": 9.3}, "Ge1": {"Vzz_1e21_V_per_m2": 4.2, "asymmetry": 0.72, "Vzz_axis": "at 20° to its shortest bond (to Rh)", "isotope": "73Ge", "quadrupole_coupling_size_MHz": 19.9, "highest_NQR_line_MHz": 3.17}, "Ge2": {"Vzz_1e21_V_per_m2": 6.63, "asymmetry": 0.6, "Vzz_axis": "at 69° to its shortest bond (to Rh)", "isotope": "73Ge", "quadrupole_coupling_size_MHz": 31.4, "highest_NQR_line_MHz": 5.09}}}, "ground_state": {"method": "r²SCAN", "program": "our DFT code", "energy_above_hull_meV_per_atom": 8, "magnetic_order": "none"}, "notes_on_the_results": {"notes": ["By Löwdin's projections, Ge1's p orbital along the axis of Vzz holds 0.88 electrons, and the two across it 0.94 each on average; Ge2's p orbital along the axis of Vzz holds 0.86 electrons, and the two across it 0.95 each on average. These counts move charge from anions to cations, so they compare only between sites with like neighbours, and to about 0.03 electron. In our tests an imbalance of under 0.2 electron followed the gradient poorly.", "At Rh1, Rh2, Rh3 and Pd, a coarser mesh of k-points may change the gradient by up to a quarter, or by 0.04 × 10²¹ V/m² where it is small.", "Where the asymmetry is near 1, Vzz's sign and axis say little."]}, "run_times": {"this_property": ["Our DFT code, r²SCAN single point with electric field gradients, 2 runs (12 atoms): 11 s (540 k-points) and 21 s (1,056 k-points) on 16 vCPUs (AMD EPYC).", "Our DFT code, r²SCAN single point (12 atoms, 540 k-points): 40 s on 16 vCPUs (Intel Xeon).", "Together these used 19 vCPU-minutes."]}}